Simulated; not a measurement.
{"formula": "MgMoN2", "space_group": "P6_3/mmc", "property": "point defect", "of": {"defect": "N on Mo's site"}, "method": {"name": "r²SCAN supercell at one k-point, searched from several starting structures in PBEsol, corrected for its size, and set against HSE06's band edges", "program": "VASP 6.6.1, with our DFT code for the band edges and the permittivity, and pydefect 0.10.1 for the correction", "known_error": "This sort of defect wasn't checked systematically, but donors' levels deeper than 0.1 eV were 0.4 eV from measured ones on average, and anion vacancies' 0.6 eV; formation energies were 0.5 eV off for Schottky and Frenkel pairs, nearly all in halides, and a like calculation of neutral oxygen vacancies was 0.8 eV off."}, "notes": ["Charges from +1 to −3 were calculated, in a supercell of 96 atoms whose images lie 10.1 Å apart. There, at one mean-value k-point, away from Γ, VASP relaxed 16 defect structures with PBEsol, and then, with r²SCAN, the best at each charge that the defect held. A relaxation stops, often at its first step in the second functional, once it is predicted to gain under 4 meV more in the first or 8 meV in the second, and that gain is counted. One that runs out of steps may have up to 50 meV left. The size correction (after Kumagai and Oba) uses a static permittivity of 11.0 to 17.3 by axis.", "N₂ is taken as no richer than at 1000 K and 1 bar, and all else is at 0 K."], "caution": "Some of these results are doubtful; see the notes after them.", "structure": {"cell": {"a": 2.909, "c": 10.527}, "sites": [["Mg", "2a", 0, 0, 0], ["Mo", "2c", "1/3", "2/3", 0.25], ["N", "4f", "1/3", "2/3", 0.6275]], "relaxed_in": "r²SCAN", "starting_structure": "a measured one from the Crystallography Open Database"}, "values": {"host_band_gap_eV": 1.24, "stable_charges": [0, -1, -2], "transition_levels": [{"charges": "0/-1", "above_valence_band_eV": 0.06, "below_conduction_band_eV": 1.18}, {"charges": "-1/-2", "above_valence_band_eV": 0.95, "below_conduction_band_eV": 0.3}], "formation_energy_with_fermi_level_at_valence_band_top_eV": {"0": 8.8, "-1": 8.86, "-2": 9.81, "-3": 11.06}, "formation_energy_with_fermi_level_in_mid_gap_eV": 8.24, "growth_for_these_energies": {"favours_the_defect": "most", "chemical_potentials_from_elements_at_0_K_eV": {"N": -1.03, "Mo": -1.36}, "in_equilibrium_with": ["N₂ gas at 1000 K and 1 bar", "solid Mg₃MoN₄ from the Materials Project"]}, "opposite_growth": {"chemical_potentials_from_elements_at_0_K_eV": {"N": -2.04, "Mo": 0.0}, "in_equilibrium_with": ["elemental Mo", "solid Mg₃N₂ from the Materials Project"], "adds_to_formation_energy_eV": 2.38}, "unpaired_electrons": {"0": 1, "-1": 0, "-2": 1}, "capture_of_a_carrier": {"charge_before": -2, "captures": "hole", "zero_phonon_line_eV": 0.95, "relaxation_energy_eV": 0.15, "mean_phonon_energy_meV": 77, "huang_rhys_factor": 1.9, "classical_barrier_to_nonradiative_capture_eV": 1.08, "emission_peak_if_radiative_eV": 0.8, "emission_width_at_300_K_eV": 0.26}}, "ground_state": {"method": "r²SCAN", "program": "our DFT code", "energy_above_hull_meV_per_atom": 0, "magnetic_order": "none"}, "notes_on_the_results": {"notes": ["Aligned by the mean electrostatic potential, HSE06's valence-band top lies 0.35 eV below r²SCAN's, and its conduction-band bottom 0.05 eV above r²SCAN's, whose gap is 0.84 eV with the supercell's settings. Unless it is said below, a deep level stays put while those edges move, so its depth changes by that edge's shift.", "At a charge of 0, with one unpaired electron and 77% of the atoms' spin on three Mo, it has 2 N at 1.49 Å, where Mo had 6 N at 2.12 Å, and lies 1.0 Å off the site. At a charge of −1, it has 2 N at 1.49 Å, where Mo had 6 N at 2.12 Å, and lies 1.0 Å off the site. At a charge of −2, with one unpaired electron and 63% of the atoms' spin on three Mo, it has 2 N at 1.50 Å, where Mo had 6 N at 2.12 Å, and lies 1.0 Å off the site.", "At a charge of −3 it or the atoms near it can rearrange, but the best such structure that was found misses being stable by 0.02 eV where it comes nearest: it has 2 N at 1.36 to 2.32 Å, where Mo had 6 N at 2.12 Å, and lies 1.0 Å off the site.", "At a charge of −2 the defect can capture a hole from the valence-band top, which frees 0.95 eV. The atoms then move, by 0.6 amu^½ Å in mass-weighted distance, and give 0.15 eV to phonons, so the emission peaks at 0.80 eV. Of that relaxation, 0.04 eV is the correction for the cell's size, mostly for the ions' polarisation beyond it. The motion and its forces are only those within the cell. By the forces that set off that motion, the phonons' mean energy is 77 meV, and so the Huang–Rhys factor is 1.9. That makes the band 0.25 eV wide at half its height in the cold, and 0.26 eV at 300 K. The two states' parabolas cross 1.1 eV up, which is the classical barrier to capture without light. Any error in HSE06's gap passes into these energies. Stiff modes rule the phonons' mean energy, so the Huang–Rhys factor is a lower bound. In our tests in GaN, this method's emission peaks were 0.15 to 0.9 eV too low.", "That near the conduction-band bottom, and at so high a charge, (−1/−2) may not lie in the gap at all, given the error of the correction for the cell's size.", "These numbers aren't settled, and are only for information. With the Fermi level at the valence-band top, the formation energy came out at 10.35 eV at a charge of +1.", "The size correction reaches 1.9 eV, so the energy at a charge of −3 is less sure. The level (0/−1) lies inside r²SCAN's own valence band, and would leave the gap if it moved with that edge to HSE06's. Only the nearest neighbours are listed, so longer bonds may be left out.", "The remaining notes are on the crystal's structure and ground state.", "At its size, the gap in r²SCAN is typically 20 to 40% too narrow, by our tests, and can be under half the real one."]}, "run_times": {"this_property": ["Our DFT code, r²SCAN single point (8 atoms, 192 k-points): 4 s on 4 vCPUs (AMD EPYC).", "Our DFT code, HSE06 single point with band energies (8 atoms, 243 k-points, bands at 1 k-point): 13 s on 16 vCPUs (AMD EPYC).", "Our DFT code, HSE06 single point (8 atoms, 243 k-points): 11 s on 16 vCPUs (AMD EPYC).", "Our DFT code, r²SCAN single point with band energies (8 atoms, 300 k-points, bands at 4 k-points): 5 s on 4 vCPUs (AMD EPYC).", "Our DFT code, r²SCAN DFPT Γ-point phonons, permittivity and Born charges with their ground state (8 atoms, 243 k-points, 243-point k-mesh for the density and further k-points of its own for the field's response): 12 s on 16 vCPUs (AMD EPYC).", "pydefect, finite-size charge corrections, 24 runs: 2 to 3 s each on 4 vCPUs, summing to 54 s.", "Its runs, timed or not, include those on the perfect crystal, and any on an element, but not those behind its hull of competing phases."]}}